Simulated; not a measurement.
{"formula": "V5MnFe6", "space_group": "Cmmm", "property": "magnetic ground state among collinear orders", "method": {"name": "r²SCAN", "program": "dft", "known_error": "On metals of V to Ni other than oxides and halides in our tests, it told rightly whether a magnet has a net moment or is an antiferromagnet in 82 of 96, made strong magnets' net moments 14% too large on average, and gave moments to 13 of 22 that have no magnetic order. Its competing phases and elements may have used any of our builds. Put on one zero, their energies agreed within 0.13 meV per atom in nine of ten, but about one magnetic run in fifty ended in another state."}, "notes": ["The moments are spins alone, and a site's is that within a sphere whose radius is about 0.4 of its atom's shortest bond.", "A label such as V1 counts that element's sites, in the structure's order.", "The polarisation is averaged over about 0.1 eV.", "Moments that are too large can reverse the polarisation's sign, as they do in iron.", "r²SCAN puts the magnetic metals Cr, Fe and Co too low in energy beside many of their compounds, so one that has been made can seem unstable, most of all where that element is among its competing phases.", "In our tests r²SCAN made most magnetic metals' net moments too large, a few by over half. A weak moment can be several times too large, and even a large one may not be real.", "r²SCAN's large moments on V made several metals' volumes over 5% too large in our tests."], "caution": "Some of these results are doubtful; see the notes after them.", "structure": {"cell": {"a": 4.142, "b": 12.401, "c": 5.86}, "sites": [["V", "2a", 0, 0, 0], ["V", "4i", 0, 0.3328, 0], ["V", "4j", 0, 0.3378, 0.5], ["Mn", "2d", 0, 0, 0.5], ["Fe", "4l", 0, 0.5, 0.243], ["Fe", "8n", 0, 0.1693, 0.2476]], "relaxed_in": "r²SCAN", "starting_structure": "a calculated one from the Alexandria database"}, "values": {"magnetic_order": "ferrimagnetic", "kind_of_order_is_decided_in_this_method": true, "net_moment_μB_per_formula_unit": 8.28, "magnetisation_T": 0.64, "site_moments_μB": {"V1": -1.37, "V2": -1.34, "V3": -1.52, "Mn": 3.17, "Fe1": 2.38, "Fe2": 2.39}, "spin_polarisation_at_fermi_level_percent": 13, "list_of_orders": [{"order": "the ground state's order (spins opposed in all of the Fe2–V2 pairs at 2.49 Å, all of the Fe1–V3 pairs at 2.51 Å, none of the Fe1–Mn pairs at 2.56 Å and none of the Fe2–Fe2 pairs at 2.88 Å)", "energy_meV_per_magnetic_atom": 0}, {"order": "spins opposed in none of the Fe2–V2 pairs at 2.49 Å, all of the Fe1–V3 pairs at 2.51 Å, none of the Fe1–Mn pairs at 2.56 Å and all of the Fe2–Fe2 pairs at 2.88 Å (0.7 to 1.3 μB on V)", "energy_meV_per_magnetic_atom": 60}, {"order": "Fe opposed to V and Mn (spins opposed in all of the Fe2–V2 pairs at 2.49 Å, all of the Fe1–V3 pairs at 2.51 Å, all of the Fe1–Mn pairs at 2.56 Å and none of the Fe2–Fe2 pairs at 2.88 Å)", "energy_meV_per_magnetic_atom": 84}]}, "ground_state": {"method": "r²SCAN", "program": "dft", "energy_above_hull_meV_per_atom": 69}, "notes_on_the_results": {"notes": ["By their coarse meshes of k-points, the list's energies can be several meV off.", "Spins are opposed in all of the Fe2–V2 pairs at 2.49 Å and in all of the Fe1–V1 pairs at 2.51 Å.", "This is the lowest state found from 76 collinear starts. The list's distances and energies, per V or Mn or Fe atom, are from rougher runs with fewer k-points, on the structure relaxed from parallel spins. Some spins of a parallel start turned over by themselves, so there is no relaxed parallel state to compare with. One of the rougher runs did end with its spins parallel on Mn, Fe1 and Fe2 with V1, V2, V3 and the smaller Fe2 opposed (0.9 μB on V and 1.0 to 2.3 μB on Fe), at +97 on the list's scale. The list leaves out further states, from +97 up."]}}